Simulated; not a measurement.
{"formula": "LaNi2Al2", "space_group": "P4/nmm", "property": "orbital make-up of the electronic states", "method": {"name": "r²SCAN, with Löwdin's projections of the states", "program": "our DFT code", "known_error": "In our tests on 61 crystals, our DFT code and VASP agreed within 0.05 eV on a centre and 1 point on a share nine times in ten, but another choice of orbitals often changes a share by 10 to 60% of itself, and typically moves a centre by 0.1 eV, or by 0.3 for an early metal's d and 0.7 for a metal's p."}, "notes": ["Our DFT code projects the states on free atoms' orbitals, made orthogonal by Löwdin's method, and our own script averages over energy, so counts and shares are approximate.", "A shell's centre is the mean energy of the middle 80% of its filled states, over all its element's atoms, and its marks are the means around their 10% and 90% points. Its count includes its share of the bonds, so a formally empty shell has one too.", "Energies are from the Fermi level, and states are counted down to −12 eV, or −17 for La 5d and Al 3p. A shell may have gaps between its marks, so its centre is a mean and needn't be a level. Weight in a distant band can pull a mark far out, and the centre too.", "Densities of states are of both spins, and are converged to about 5%, except beside narrow peaks and in dips. Those at the Fermi level are averaged over about 0.1 eV, so beside a steep edge they take in its tail.", "The rest of the states lies in shells that aren't named, such as most elements' outer s, or in no orbital, as between the atoms. Most metals' empty p shells aren't projected on, so their neighbours' counts and shares take in part of that weight.", "The d shell of La is wide enough to take in part of the neighbours' states, so its weight in the filled states and at the Fermi level can be too high.", "The f shell of La is empty in the free atom, so its count is mixed in from other states, and its weight in the filled states and at the Fermi level depends much on the projection."], "values": {"filled_shells": {"La 5d": {"electrons_per_atom": 2.3, "centre_eV": -2.46, "lower_mark_eV": -5.8, "upper_mark_eV": -0.3}, "La 4f": {"electrons_per_atom": 0.2, "centre_eV": -1.71, "lower_mark_eV": -3.9, "upper_mark_eV": -0.2}, "Ni 3d": {"electrons_per_atom": 8.9, "centre_eV": -1.93, "lower_mark_eV": -2.9, "upper_mark_eV": -1.1}, "Al 3p": {"electrons_per_atom": 2.2, "centre_eV": -2.76, "lower_mark_eV": -7.5, "upper_mark_eV": -0.4}}, "states_at_the_fermi_level_per_eV_per_atom": 0.75, "mean_states_per_eV_per_atom_in_ranges_from_the_fermi_level": {"−1.5 to 0 eV": 0.73, "−0.3 to 0 eV": 0.77, "0 to 0.3 eV": 0.82, "0 to 1.5 eV": 0.55}, "shares_at_the_fermi_level_percent": {"Al 3p": 34, "Ni 3d": 28, "La 5d": 25, "La 4f": 2, "the rest": 10}, "states_at_the_fermi_level_per_eV_per_atom_of_its_element": {"La 5d": 0.92, "La 4f": 0.079, "Ni 3d": 0.53, "Al 3p": 0.65}}, "structure": {"origin_choice": 2, "cell": {"a": 4.254, "c": 9.732}, "sites": [["La", "2c", 0.25, 0.25, 0.2423], ["Ni", "2a", 0.75, 0.25, 0], ["Ni", "2c", 0.25, 0.25, 0.6312], ["Al", "2b", 0.75, 0.25, 0.5], ["Al", "2c", 0.25, 0.25, 0.8856]], "relaxed_in": "r²SCAN", "starting_structure": "a calculated one from the Alexandria database"}, "ground_state": {"method": "r²SCAN", "program": "our DFT code", "energy_above_hull_meV_per_atom": 75, "magnetic_order": "none"}, "notes_on_the_results": {"notes": ["Within 1.5 eV of the Fermi level the density of states, per eV and atom and averaged over about 0.1 eV, is highest (1.92) at the lower end of that range. Within 1.5 eV of the Fermi level it is lowest (0.34) at +1.25 eV."]}, "run_times": {"this_property": ["Our DFT code, r²SCAN single point with density of states (10 atoms, 256 k-points, 1,792-point k-mesh for the density of states): 11 s on 16 vCPUs (AMD EPYC)."]}}